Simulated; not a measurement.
{"formula": "SrSeO4", "space_group": "P2_1/c", "property": "point defect", "of": {"defect": "S on O's site", "site": ["O", "4e", 0.1913, 0.5047, 0.2469]}, "method": {"name": "r²SCAN supercell at one k-point, searched from several starting structures in PBEsol, corrected for its size, and set against HSE06's band edges", "program": "VASP 6.6.1, with our DFT code for the band edges and the permittivity, and pydefect 0.10.1 for the correction"}, "notes": ["An electron that might trap itself beside it wasn't sought. Only the nearest neighbours are listed, so longer bonds may be left out.", "The remaining notes are on the crystal's structure and ground state.", "The gap in r²SCAN is typically 20 to 30% too narrow, by our tests."], "caution": "Some of these results are doubtful; see the notes after them.", "structure": {"cell": {"a": 6.871, "b": 7.355, "c": 8.665, "beta": 127.03}, "sites": [["Sr", "4e", 0.1787, 0.1567, 0.2795], ["Se", "4e", 0.3085, 0.665, 0.1935], ["O", "4e", 0.1165, 0.6621, 0.6148], ["O", "4e", 0.1913, 0.5047, 0.2469], ["O", "4e", 0.3287, 0.6099, 0.0194], ["O", "4e", 0.4108, 0.2152, 0.1241]], "relaxed_in": "r²SCAN", "starting_structure": "a measured one from the Crystallography Open Database"}, "values": {"stable_charges": null, "transition_levels": null, "formation_energy_with_fermi_level_at_valence_band_top_eV": null, "formation_energy_with_fermi_level_in_mid_gap_eV": null}, "ground_state": {"method": "r²SCAN", "program": "our DFT code", "energy_above_hull_meV_per_atom": 0, "magnetic_order": "none"}, "notes_on_the_results": {"notes": ["Charges from +4 to −2 were calculated, in a supercell of 72 atoms whose images lie 10.1 Å apart. There, at one mean-value k-point, away from Γ, VASP relaxed 25 defect structures with PBEsol, and then, with r²SCAN, the best at each charge that the defect held. A relaxation stops, often at its first step in the second functional, once it is predicted to gain under 4 meV more in the first or 8 meV in the second, and that gain is counted. One that runs out of steps may have up to 50 meV left. The size correction (after Kumagai and Oba) uses a static permittivity of 7.4 to 9.6 by axis. Of three sites it is on the one that is lowest at a charge of 0, by 0.11 and 0.26 eV in PBEsol. Its other charges were started only there, and on another site its levels may differ. Of the four sites that O has, only three were calculated.", "The band edges are HSE06's, by our DFT code, 6.0 eV apart. Aligned by the mean electrostatic potential, HSE06's valence-band top lies 0.84 eV below r²SCAN's, and its conduction-band bottom 0.48 eV above r²SCAN's, whose gap is 4.65 eV with the supercell's settings. Unless it is said below, a deep level stays put while those edges move, so its depth changes by that edge's shift.", "The defect's levels aren't settled, since at a charge of +4 the whole cell rearranged. Started from the same rearrangement, the perfect supercell gains nothing that matters in PBEsol, so the rearrangement is the defect's own, and reaches too far for this cell.", "The study goes on without counting those runs of the defect, so none of the numbers below is settled. As the Fermi level rises through the gap, the defect's charge goes from +3 to +1, then 0, then −2. (+3/+1) isn't settled: at a charge of +2, a further electron may well be held like the one before it, but this method can't show by how much. (+1/0) lies 1.77 eV above the valence-band top and 4.19 eV below the conduction-band bottom: its hole traps itself on a single S (one with 1 Se and 2 Sr neighbours). That comes from the closed shell's own orbital, counted from the band edge, which avoids the self-interaction that spreads such a carrier. This level moves with that edge, so HSE06's shift is no part of its depth. (0/−2) lies 4.56 eV above the valence-band top and 1.40 eV below the conduction-band bottom. It takes more than one electron at once (negative U), and there the charge −1 lies 0.53 eV higher.", "At a charge of 0, it has 1 Se at 2.08 Å and 2 Sr at 2.87 to 2.99 Å, where O had 1 Se at 1.64 Å and 2 Sr at 2.58 to 2.66 Å, and lies 0.7 Å off the site. At a charge of −2, it has 1 Se at 2.14 Å and 2 Sr at 2.88 to 2.92 Å, where O had 1 Se at 1.64 Å and 2 Sr at 2.58 to 2.66 Å, and lies 1.0 Å off the site, and one O atom has moved 1.2 Å away from the defect's site. At a charge of +3, with one unpaired electron and 87% of the atoms' spin on three O and one Se, it has 2 O at 1.60 to 1.66 Å, where O had 1 Se at 1.64 Å (of which 1 Se is now 2.98 Å away), and lies 1.9 Å off the site, and one O atom has moved 0.9 Å towards the defect's site. At a charge of +1 the defect has the trapped hole. 68% of its orbital is on one S. The S's bond to Se, of 2.08 Å, lengthens by 0.09 Å, and its 2 bonds to Sr, of 2.87 to 2.99 Å, lengthen by between 0.04 and 0.10 Å. Farther out, one O at 3.49 Å moves most, by 0.30 Å inwards.", "Formation energy, not settled: 5.89 eV with the Fermi level in mid-gap (1.40 eV at the valence-band top and 3.08 eV at the conduction-band bottom), with chemical potentials, counted from the elements at 0 K, of −4.04 eV for S and −0.88 eV for O, in equilibrium with solid SrSeO₃ from the Materials Project, solid SrSO₄ from the Materials Project and solid SrSe₂O₅ from the Materials Project. By these energies the crystal can't form from O₂ at 1000 K and 1 bar (−1.10 eV for O), so the growth that needs the least of that gas is taken, whether or not it is the best.", "At a charge of +1 the defect can capture an electron from the conduction-band bottom, which frees 4.19 eV. Its luminescence isn't settled, since its levels aren't, so these numbers are only for information. The atoms then move, by 3.1 amu^½ Å in mass-weighted distance, and give 1.04 eV to phonons, so the emission peaks at 3.15 eV. Of that relaxation, 0.43 eV is the correction for the cell's size, mostly for the ions' polarisation beyond it. The motion and its forces are only those within the cell. By the forces that set off that motion, the phonons' mean energy is 54 meV, and so the Huang–Rhys factor is 19. That makes the band 0.56 eV wide at half its height in the cold, and 0.63 eV at 300 K. The two states' parabolas cross 2.4 eV up, which is the classical barrier to capture without light. Any error in HSE06's gap passes into these energies.", "At a charge of +4 at least one starting structure didn't settle, or rearranged the whole cell, and is left out.", "These further numbers aren't settled. A state at a charge of +2 isn't counted, since this method can't put a further, loosely held hole on the same footing as the trapped first one. A state at a charge of +4 isn't counted, since the whole cell rearranged. If they are counted, then by r²SCAN's own states, at +4, +3, +2, +1, 0, −1 and −2, without the trapped one, the metastable (+3/+2) lies 1.15 eV above the valence-band top, (+4/+2) lies 1.29 eV above the valence-band top and (+2/0) lies 1.67 eV above the valence-band top."], "on_the_method": {"known_error": "This sort of defect wasn't checked systematically, but donors' levels deeper than 0.1 eV were 0.4 eV from measured ones on average, and anion vacancies' 0.6 eV; formation energies were 0.5 eV off for Schottky and Frenkel pairs, nearly all in halides, and a like calculation of neutral oxygen vacancies was 0.8 eV off."}}, "run_times": {"this_property": ["Our DFT code, r²SCAN single point (24 atoms, 36 k-points): 11 s on 4 vCPUs (AMD EPYC).", "Our DFT code, HSE06 single point with band energies (24 atoms, 20 k-points, bands at 1 k-point): 1.7 min on 16 vCPUs (Intel Xeon).", "Our DFT code, r²SCAN single point with band energies (24 atoms, 60 k-points, bands at 4 k-points): 24 s on 4 vCPUs (Intel Xeon Platinum 8488C).", "Our DFT code, r²SCAN DFPT Γ-point phonons, permittivity and Born charges with their ground state (24 atoms, 36 k-points, further k-points of its own for the field's response): 53 s on 16 vCPUs (AMD EPYC).", "pydefect, finite-size charge corrections, 33 runs: 2 to 8 s each on 4 vCPUs, summing to 2.0 min.", "Its runs, timed or not, include those on the perfect crystal, and any on an element, but not those behind its hull of competing phases."]}}